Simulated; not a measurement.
{"formula": "Nb4Ru4Ir", "space_group": "I4/mmm", "property": "Mössbauer parameters", "of": {"nucleus": "193Ir"}, "method": {"name": "r²SCAN", "program": "dft", "known_error": "These runs use's own PAW data, which differ from the ground state's."}, "notes": ["Spin–orbit coupling is left out, which can move the gradients at and beside Ir. In our tests it moved some heavy elements' by next to nothing, and Bi's in Bi₂Se₃ by over half."], "values": {"sites": {"Ir": {"isomer_shift_mm_per_s": 1.6, "quadrupole_splitting_mm_per_s": -1.27, "Vzz_1e21_V_per_m2": -8.22, "asymmetry": 0, "Vzz_axis": "along c"}}}, "structure": {"cell": {"a": 8.459, "c": 3.933}, "sites": [["Nb", "8i", 0.3106, 0, 0], ["Ru", "8h", 0.3359, 0.3359, 0], ["Ir", "2a", 0, 0, 0]], "relaxed_in": "r²SCAN", "starting_structure": "a calculated one from the Alexandria database"}, "ground_state": {"method": "r²SCAN", "program": "dft", "energy_above_hull_meV_per_atom": 78, "magnetic_order": "none"}, "notes_on_the_results": {"notes": ["The parameters are for atoms at rest. Velocities are for the γ ray of 73 keV. The splitting has the sign of eQVzz, for the ground level's tabulated quadrupole moment Q of +751 mb (Stone, IAEA, INDC(NDS)-0833, 2021).", "By Löwdin's projections in the DFT code, Ir's d orbitals hold 7.87 electrons, and dxy + dx²−y² − (dxz + dyz)/2 − dz² is −0.05, with z along the axis of Vzz. These counts move charge from anions to cations, so they compare only between sites with like neighbours, and to about 0.03 electron. A positive imbalance makes Vzz more positive, but uneven p orbitals, which aren't counted, often outweigh it.", "The isomer shift is against Ir metal, from the density at the nucleus by a straight line that is fitted to the measured shifts of 7 sites. So few sites make the known error itself unsure, and five of them are complex ions, which we calculated in salts of our own choice."]}, "run_times": {"this_property": ["r²SCAN single point with electric field gradients (9 atoms, 3,000 k-points): 50 s on 4 vCPUs (Intel Xeon).", "r²SCAN single point with electric field gradients on a coarser k-mesh as a check (9 atoms, 1,440 k-points): 56 s on 4 vCPUs (Intel Xeon).", "r²SCAN single point (9 atoms, 648 k-points): 15 s on 4 vCPUs (AMD EPYC).", "Together these used 8.1 vCPU-minutes."]}}